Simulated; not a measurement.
{"formula": "BiCu6O8", "space_group": "Fm-3m", "property": "plasma frequency and Fermi velocity", "method": {"name": "r²SCAN+U (U = 3 eV on Cu)", "program": "The DFT code and BoltzTraP2 26.3.1", "known_error": "In our tests on 28 metals, its plasma frequencies missed the measured ones by 13% in the median and were mostly too high, most of all in the magnets Fe and FeSn, at 1.7 and 2.6 times the measured."}, "notes": ["BoltzTraP2 interpolated the bands from 144 irreducible k-points. The sums over the Fermi surface are at 300 K, without spin–orbit coupling, averaged over magnetic domains. The plasma frequency is Drude's, unscreened. All electrons are taken to have one mean free path λ, which isn't calculated. Correlations that make electrons heavier are left out.", "These figures depend on the U, and this method can leave a real Mott insulator metallic.", "These are the figures of the magnetic order that is given, and can change much with that order.", "The remaining notes are on the crystal's structure and ground state.", "r²SCAN+U can choose the wrong magnetic order, or give one to a crystal that really has none."], "caution": "Some of these results are doubtful; see the notes after them.", "structure": {"cell": {"a": 9.328}, "sites": [["Bi", "4a", 0, 0, 0], ["Cu", "24d", 0, 0.25, 0.25], ["O", "32f", 0.144, 0.144, 0.144]], "relaxed_in": "r²SCAN+U (U = 3 eV on Cu)", "starting_structure": "a calculated one, made by putting other elements into a structure from the Materials Project or the Crystallography Open Database and relaxing it with the learned potential PET-OMat"}, "values": {"plasma_frequency_eV": 0.29, "rms_fermi_velocity_1e5_m_per_s": 1.14, "resistivity_times_mean_free_path_1e-16_ohm_m2": 757}, "ground_state": {"method": "r²SCAN+U", "program": "dft", "energy_above_hull_meV_per_atom": 64, "magnetic_order": "antiferromagnetic"}, "notes_on_the_results": {"notes": ["In this method it has few carriers, whose number rests on a slight overlap of the bands, so these figures are only rough.", "The remaining notes are on the crystal's structure and ground state.", "In its magnetic order, a distortion strains the crystal by up to 0.3% and shifts atoms by up to 0.02 Å, which is averaged out in the structure that is given.", "The crystal comes out as a metal with its U, which suits insulators: a U favours moments, and an order of charges or orbitals that would open a gap can be missed."]}, "run_times": {"this_property": ["r²SCAN+U single point with band energies, 5 runs (30 atoms, 216 k-points, spin-polarised): from 54 s (bands at 30 k-points) to 4.0 min (bands at 320 k-points) on 16 vCPUs (AMD EPYC), summing to 12 min.", "BoltzTraP2, band interpolation and Boltzmann transport, 3 runs (30 atoms, 6 bands): from 2 s (30 irreducible k-points) to 2 s (144 irreducible k-points) on 4 vCPUs (AMD EPYC), summing to 6 s.", "Together these used 3.3 vCPU-hours."]}}